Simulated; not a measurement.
{"formula": "Ti3Si", "space_group": "Cmcm", "property": "magnetic ordering temperature, exchange couplings and magnons", "method": {"name": "r²SCAN linear response, with a classical Monte Carlo", "program": "The DFT code and UppASD 6.0.2"}, "notes": ["The spins are turned slightly, with all the electrons free to relax, and the energy is mapped on E = −Σ J e·e over pairs of unit vectors, so a positive J favours parallel spins.", "The Curie–Weiss temperature is much rougher than an ordering temperature, and can have the wrong sign where couplings compete.", "A coupling's neighbours are the number of such pairs that an atom of its first site has, on average.", "An element's sites are numbered as they come in the structure."], "caution": "Some of these results are doubtful; see the notes after them.", "structure": {"cell": {"a": 5.926, "b": 9.376, "c": 4.479}, "sites": [["Ti", "4c", 0, 0.1457, 0.25], ["Ti", "8g", 0.2297, 0.4032, 0.25], ["Si", "4c", 0, 0.6689, 0.25]], "relaxed_in": "r²SCAN", "starting_structure": "a calculated one from the Open Quantum Materials Database"}, "values": {"neel_temperature_K": 135, "mean_field_temperature_K": 171, "curie_weiss_temperature_K": -99, "model_keeps_the_order": true, "magnon_bandwidth_meV": 183, "fastest_magnon_speed_km_per_s": 66, "slowest_magnon_speed_km_per_s": 43, "mean_spins_with_what_they_induce_μB": {"Ti1": 0.74}, "chief_couplings": [{"pair": "Ti1–Ti1", "distance_Å": 3.53, "neighbours": 2, "spins": "parallel", "J_meV": -3.1}, {"pair": "Ti1–Ti1", "distance_Å": 4.2, "neighbours": 4, "spins": "opposed", "J_meV": -3.4}, {"pair": "Ti1–Ti1", "distance_Å": 4.48, "neighbours": 2, "spins": "parallel", "J_meV": 8.3}, {"pair": "Ti1–Ti1", "distance_Å": 5.55, "neighbours": 4, "spins": "opposed", "J_meV": -1.5}, {"pair": "Ti1–Ti1", "distance_Å": 5.93, "neighbours": 2, "spins": "parallel", "J_meV": -2.7}, {"pair": "Ti1–Ti1", "distance_Å": 7.13, "neighbours": 8, "spins": "opposed", "J_meV": -1.4}]}, "ground_state": {"method": "r²SCAN", "program": "dft", "energy_above_hull_meV_per_atom": 47, "magnetic_order": "antiferromagnetic"}, "notes_on_the_results": {"notes": ["In this calculation it is a metal. The moment on Ti2 (0.24 μB) counts as induced, and not as a spin. Induced moments are by Hirshfeld's partitioning.", "All of one atom's couplings add up to: Ti1 +44.2 meV. In such a sum each counts as positive where it favours this order. The model fades them out between 12 and 24 Å, and each sum is of the faded ones, though the chief couplings are given whole. In the model, parallel spins lie 35 meV per spin above this order, with the structure held.", "In the model this order is stable against every small turn, so no spiral, canting or other order lies lower.", "Moments this small change their size as they turn, which the model leaves out, so the temperatures may be wrong by a factor of two or more.", "The magnons are from linear spin-wave theory without anisotropy. The higher magnons would be broadened by the electrons' spin flips. The model holds these small moments at a fixed size, so its magnons may be far off.", "The response is on a k-mesh of 432 points, with a smearing of 0.1 eV.", "A metal's distant couplings converge slowly. In our test on 142 metals of up to 16 atoms, by the force theorem, a k-mesh 1.5 times as fine, with the couplings faded out by 36 Å, changed the mean-field temperature by a median 1%. It changed those stiffnesses and magnon speeds that we would give as values by a median 3%, and one in ten by over 14%, and it reversed the order's stability against small turns in 9 of the metals.", "The remaining notes are on the crystal's structure and ground state.", "Another structure of this formula, one from the Materials Project in space group P4_2/n, lies 39 meV per atom below the crystal.", "Only some starts reach its moments, and DFT often gives such a metal moments that the real one lacks, so this one's may not be real."]}, "run_times": {"this_property": ["r²SCAN single point (16 atoms, 72 k-points, spin-polarised, light settings): 15 s on 4 vCPUs (AMD EPYC).", "r²SCAN single point with exchange couplings (16 atoms, 432 k-points, spin-polarised): 28 min on 16 vCPUs (Intel Xeon).", "UppASD, classical Heisenberg Monte Carlo temperature scan with the model's ground state and spin waves (4 spins and 1,856 couplings per cell, supercells of some thousands of spins): 8.4 min on 2 vCPUs (AMD EPYC).", "Together these used 7.8 vCPU-hours."]}}